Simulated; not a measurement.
{"material": "amorphous Lu₀.₇Al₀.₃O₁.₅ on 4H-SiC", "family": "amorphous insulators on GaN and silicon carbide", "design": {"channel": "4H-SiC", "host": "Lu", "guest": "Al", "share": 0.3, "nitrogen": 0}, "what": "one cell of amorphous Lu₀.₇Al₀.₃O₁.₅", "formula": "Al12Lu28O60", "method": "Quenched from the melt with the learned potential PET-MAD, which also gave the vibrations, and relaxed with its cell in r²SCAN (our DFT code). The gap with vibrations is from one snapshot, so its difference from the gap at rest is noisy. A gap is at Γ. It passes over one filled level for every 20 anions, and up to as many empty ones that are spread over fewer than ten atoms. The optical permittivity is from r²SCAN in VASP.", "check_against_measurements": {"summary": "Barriers for holes were compared with 18 photoemission values from three groups, mostly of simple oxides on GaN. A change of insulator within one group's values was 0.63 eV off, against 1.03 eV for predicting no change, but among the metal oxides alone it was hardly better than predicting no change. Barriers for electrons failed the same check (1.6 eV off, no better than no change), and oxynitrides, the interface's own dipole and the other properties are unchecked.", "properties": {"barrier for holes": {"bar": "missed, with an error in a change of 0.63 eV, where 0.5 was allowed and predicting no change gives 1.03", "least_change_taken_as_resolved": "0.65 eV"}}, "failed": {"barrier for electrons": "an error in a change of 1.63 eV, against a bar of 0.50 and 1.60 for predicting no change"}}, "known_limit": "Against 12 measured cases on GaN and SiC, ten of this method's conduction edges were within about 0.8 eV, as often high as low. MgO's was about 3 eV too low, and that of an oxide of Al and Ti 1.5 eV too high. So a change in the barrier for electrons between insulators was no better than predicting none.", "caveats": ["By our own rule, a cell is partly crystallised if its cations' strongest Bragg peak is over half a perfect crystal's. Glassy ones have 0.15 to 0.4 of it, and some lie between.", "The hybrid's gaps of these glasses can miss those of real films by about 2 eV either way. Silica's is 9.9 eV against a measured 8.9 (Afanas'ev and Stesmans, 2000), and MgO's barriers on GaN are 2.3 eV for holes and 0.1 for electrons, against a measured 1.2 and 2.8 (Supardan and colleagues, 2019)."], "quench_ps": 14.4, "partly_crystallised": false, "density_g_cm3": 7.409, "optical_permittivity_zz": 3.339, "gap_ev": {"r2scan": 4.126, "hse06": 5.248, "dielectric_dependent_pbe0": 6.453, "dielectric_dependent_pbe0_with_vibrations": 6.15}, "cations": {"Al": {"anions_around": 4.167, "median_bond_angstrom": 1.772}, "Lu": {"anions_around": 6.0, "median_bond_angstrom": 2.232}}, "largest_force_left_ev_angstrom": 0.021, "structure_from_learned_potential": {"lattice_angstrom": [[11.104, 0.0, 0.0], [0.0, 11.104, 0.0], [0.0, 0.0, 11.104]], "sites_fractional": [["Al", 0.9509, 0.4892, 0.5115], ["Al", 0.0787, 0.8644, 0.2303], ["Al", 0.0217, 0.5238, 0.2325], ["Lu", 0.2056, 0.6787, 0.3877], ["Lu", 0.2683, 0.2245, 0.5712], ["O", 0.4667, 0.8518, 0.0777], ["O", 0.3773, 0.0772, 0.0667], ["Lu", 0.986, 0.2985, 0.054], ["O", 0.8098, 0.5637, 0.4752], ["O", 0.3884, 0.897, 0.831], ["O", 0.7983, 0.3731, 0.0065], ["O", 0.2722, 0.4766, 0.8653], ["O", 0.61, 0.9738, 0.4931], ["Al", 0.0066, 0.2552, 0.3662], ["O", 0.9053, 0.8414, 0.9785], ["O", 0.0835, 0.5068, 0.0838], ["O", 0.2868, 0.5517, 0.2583], ["O", 0.9898, 0.3049, 0.8564], ["Lu", 0.0602, 0.6918, 0.0202], ["O", 0.6678, 0.7393, 0.9399], ["Lu", 0.6046, 0.2809, 0.6399], ["O", 0.5366, 0.6939, 0.5492], ["Al", 0.2897, 0.6334, 0.8683], ["O", 0.1528, 0.7091, 0.8484], ["Lu", 0.1432, 0.1967, 0.8339], ["O", 0.6265, 0.1143, 0.7578], ["Lu", 0.9033, 0.2033, 0.6319], ["Lu", 0.5866, 0.7913, 0.3857], ["O", 0.6152, 0.6167, 0.303], ["O", 0.0964, 0.1447, 0.6442], ["O", 0.7651, 0.807, 0.4652], ["O", 0.18, 0.2633, 0.0202], ["O", 0.725, 0.5739, 0.7702], ["Lu", 0.2857, 0.9306, 0.9871], ["O", 0.1449, 0.0248, 0.8977], ["Lu", 0.4439, 0.6767, 0.1608], ["Lu", 0.0927, 0.699, 0.6597], ["Lu", 0.4165, 0.8195, 0.6605], ["O", 0.9794, 0.5369, 0.6581], ["O", 0.6571, 0.1321, 0.2796], ["Lu", 0.8793, 0.4593, 0.8164], ["O", 0.9522, 0.3344, 0.4943], ["O", 0.9102, 0.6136, 0.9281], ["O", 0.059, 0.5342, 0.3969], ["O", 0.0677, 0.7021, 0.2372], ["Lu", 0.2718, 0.4584, 0.0696], ["Lu", 0.234, 0.3807, 0.3417], ["Lu", 0.9931, 0.9391, 0.8276], ["O", 0.5512, 0.5461, 0.0634], ["O", 0.0383, 0.358, 0.2482], ["Lu", 0.0742, 0.9722, 0.5239], ["O", 0.865, 0.0707, 0.7801], ["O", 0.1357, 0.8669, 0.0881], ["Al", 0.3275, 0.2222, 0.0731], ["O", 0.3289, 0.3113, 0.2022], ["O", 0.6073, 0.844, 0.718], ["O", 0.152, 0.2062, 0.4069], ["O", 0.5825, 0.4468, 0.522], ["O", 0.8991, 0.1283, 0.0351], ["Lu", 0.7236, 0.6972, 0.627], ["Lu", 0.5711, 0.5745, 0.8757], ["Lu", 0.5426, 0.0242, 0.1656], ["O", 0.498, 0.4194, 0.7544], ["O", 0.7312, 0.2045, 0.5104], ["O", 0.9293, 0.905, 0.2673], ["O", 0.1001, 0.886, 0.6817], ["Al", 0.4808, 0.059, 0.4707], ["Lu", 0.7196, 0.4894, 0.1405], ["Lu", 0.7252, 0.9833, 0.662], ["Lu", 0.8266, 0.9671, 0.1005], ["O", 0.8496, 0.8028, 0.7433], ["O", 0.7126, 0.3887, 0.3067], ["O", 0.42, 0.653, 0.7788], ["O", 0.8834, 0.1713, 0.3205], ["O", 0.2705, 0.6774, 0.5756], ["O", 0.4553, 0.1945, 0.5367], ["O", 0.3065, 0.2481, 0.755], ["O", 0.8923, 0.0213, 0.5412], ["O", 0.413, 0.3219, 0.983], ["Lu", 0.7583, 0.184, 0.8975], ["Al", 0.6703, 0.5056, 0.4076], ["Al", 0.7393, 0.242, 0.3542], ["Lu", 0.4262, 0.5323, 0.599], ["O", 0.8724, 0.5765, 0.2169], ["O", 0.3068, 0.652, 0.0256], ["O", 0.3849, 0.777, 0.3327], ["O", 0.6801, 0.8946, 0.2391], ["O", 0.6669, 0.0312, 0.0069], ["O", 0.2978, 0.4072, 0.519], ["Al", 0.377, 0.3593, 0.8368], ["Al", 0.3283, 0.92, 0.3697], ["O", 0.354, 0.959, 0.5252], ["Al", 0.8167, 0.7334, 0.8871], ["Lu", 0.5653, 0.898, 0.9045], ["Lu", 0.7789, 0.0012, 0.3805], ["Lu", 0.8955, 0.7165, 0.3587], ["O", 0.4284, 0.0284, 0.3224], ["O", 0.7748, 0.3114, 0.738], ["O", 0.0378, 0.7646, 0.4814], ["O", 0.1748, 0.9105, 0.3478]]}, "structure_after_r2scan": {"lattice_angstrom": [[10.632, 0.096, -0.147], [0.096, 11.487, -0.582], [-0.147, -0.582, 11.379]], "sites_fractional": [["Al", 0.9586, 0.4813, 0.5128], ["Al", 0.0567, 0.8568, 0.2365], ["Al", 0.0596, 0.5178, 0.2357], ["Lu", 0.1959, 0.6767, 0.4072], ["Lu", 0.253, 0.2457, 0.567], ["O", 0.4453, 0.861, 0.0606], ["O", 0.3679, 0.0843, 0.0746], ["Lu", 0.0183, 0.3223, 0.0544], ["O", 0.8067, 0.5449, 0.4819], ["O", 0.3808, 0.911, 0.8362], ["O", 0.7423, 0.4242, 0.9548], ["O", 0.3015, 0.4851, 0.8824], ["O", 0.6003, 0.9713, 0.5013], ["Al", 0.0306, 0.258, 0.3478], ["O", 0.881, 0.8865, 0.9806], ["O", 0.102, 0.5001, 0.0797], ["O", 0.2413, 0.5332, 0.2715], ["O", 0.9824, 0.3181, 0.8655], ["Lu", 0.0913, 0.6804, 0.035], ["O", 0.6722, 0.7273, 0.943], ["Lu", 0.6047, 0.2905, 0.6167], ["O", 0.5299, 0.6879, 0.5681], ["Al", 0.3095, 0.6376, 0.8861], ["O", 0.1697, 0.7136, 0.8597], ["Lu", 0.1275, 0.1907, 0.8215], ["O", 0.6323, 0.1537, 0.7395], ["Lu", 0.9001, 0.2011, 0.5958], ["Lu", 0.5682, 0.7583, 0.4076], ["O", 0.6288, 0.5937, 0.3129], ["O", 0.0953, 0.1412, 0.6237], ["O", 0.7577, 0.7871, 0.466], ["O", 0.2009, 0.2712, 0.0045], ["O", 0.7252, 0.569, 0.7493], ["Lu", 0.2663, 0.9403, 0.9882], ["O", 0.1232, 0.0443, 0.9167], ["Lu", 0.4731, 0.7183, 0.1529], ["Lu", 0.0809, 0.7081, 0.6814], ["Lu", 0.401, 0.8178, 0.6725], ["O", 0.9947, 0.5343, 0.6583], ["O", 0.6858, 0.0919, 0.2597], ["Lu", 0.8904, 0.4779, 0.806], ["O", 0.9742, 0.3298, 0.484], ["O", 0.9267, 0.6318, 0.9334], ["O", 0.0422, 0.5441, 0.4021], ["O", 0.0558, 0.6999, 0.2437], ["Lu", 0.3169, 0.4693, 0.0758], ["Lu", 0.2752, 0.3659, 0.3337], ["Lu", 0.9756, 0.9497, 0.8354], ["O", 0.5331, 0.5507, 0.0723], ["O", 0.0744, 0.3562, 0.246], ["Lu", 0.0662, 0.9529, 0.5397], ["O", 0.8784, 0.0894, 0.7676], ["O", 0.1326, 0.8638, 0.1048], ["Al", 0.354, 0.2295, 0.0552], ["O", 0.3793, 0.3254, 0.1848], ["O", 0.6188, 0.8595, 0.7249], ["O", 0.1817, 0.2122, 0.3864], ["O", 0.5662, 0.4391, 0.5077], ["O", 0.8689, 0.1916, 0.034], ["Lu", 0.7287, 0.7011, 0.639], ["Lu", 0.5978, 0.5501, 0.8834], ["Lu", 0.5212, 0.0093, 0.1741], ["O", 0.5, 0.4141, 0.7457], ["O", 0.7309, 0.2075, 0.4817], ["O", 0.9021, 0.9061, 0.2538], ["O", 0.1043, 0.893, 0.7005], ["Al", 0.459, 0.0446, 0.4844], ["Lu", 0.7056, 0.472, 0.1452], ["Lu", 0.7123, 0.0013, 0.6635], ["Lu", 0.828, 0.036, 0.1105], ["O", 0.8773, 0.7812, 0.7581], ["O", 0.7047, 0.3615, 0.295], ["O", 0.4372, 0.6592, 0.7972], ["O", 0.9069, 0.1729, 0.2917], ["O", 0.2669, 0.6795, 0.5912], ["O", 0.4409, 0.1869, 0.5408], ["O", 0.2853, 0.2615, 0.7526], ["O", 0.875, 0.0114, 0.5323], ["O", 0.4424, 0.3108, 0.9642], ["Lu", 0.7735, 0.2352, 0.8691], ["Al", 0.6696, 0.4802, 0.4059], ["Al", 0.7524, 0.2211, 0.3318], ["Lu", 0.425, 0.5352, 0.6145], ["O", 0.8846, 0.5318, 0.2101], ["O", 0.3046, 0.6587, 0.0458], ["O", 0.3679, 0.7628, 0.327], ["O", 0.607, 0.8502, 0.2563], ["O", 0.6493, 0.0164, 0.0257], ["O", 0.2945, 0.4165, 0.5215], ["Al", 0.3851, 0.3562, 0.8325], ["Al", 0.3134, 0.9067, 0.3696], ["O", 0.3477, 0.936, 0.527], ["Al", 0.8299, 0.7507, 0.9079], ["Lu", 0.5661, 0.8829, 0.9118], ["Lu", 0.7582, 0.9597, 0.3764], ["Lu", 0.8863, 0.6752, 0.3628], ["O", 0.4064, 0.019, 0.3341], ["O", 0.7941, 0.326, 0.7054], ["O", 0.0273, 0.7597, 0.4974], ["O", 0.1517, 0.9033, 0.3621]]}, "run_times": ["r²SCAN and HSE06 on the channel's crystal in our DFT code (8 atoms): 8 s on 16 vCPUs (Intel Xeon).", "melt, quench and vibrations of the glass with PET-MAD, 6 runs (100 atoms): 756 to 827 s each on 4 vCPUs (Intel Xeon).", "r²SCAN relaxation of the glass in our DFT code, 6 runs (100 atoms): 204 to 992 s each on 16 vCPUs (AMD EPYC, Intel Xeon).", "levels of the glass in our DFT code, once with HSE06 and twice with dielectric-dependent PBE0, 6 runs (100 atoms): 397 to 577 s each on 16 vCPUs (AMD EPYC).", "melt and quench of the insulator on the channel with PET-MAD, 10 runs (280 atoms): 597 to 1,494 s each on 16 vCPUs (AMD EPYC, Intel Xeon).", "r²SCAN relaxation of the stack in our DFT code, 10 runs (376 atoms): 216 to 457 s each on 16 vCPUs (AMD EPYC, Intel Xeon)."]}